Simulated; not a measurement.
{"formula": "PaOSeI", "space_group": "R3m", "property": "band gap", "method": {"name": "HSE06, without phonons or spin–orbit coupling, but for the values that name the coupling", "program": "dft", "known_error": "In our three tests on gaps that end in an empty f level, HSE06 without spin–orbit coupling lay 0 to 1.1 eV above the measured optical gap."}, "notes": ["HSE06's band edges were sought on its k-mesh, at points where the ground state's bands lie at or near their edges, and where its own levels pointed to a narrower gap. So a place that symmetry doesn't fix is usually taken from those bands, and is only rough.", "The change that spin–orbit coupling makes to the gap is from HSE06 made self-consistent with it.", "Coordinates of k are in the reciprocal axes of the conventional cell.", "The remaining notes are on the crystal's structure and ground state.", "Few compounds of Pa have been made, so a missing competing phase is likelier than usual.", "The ground state's two gaps alone don't show whether spin–orbit coupling has inverted the bands."], "structure": {"cell": {"a": 3.88, "c": 22.337}, "sites": [["Pa", "3a", 0, 0, 0], ["O", "3a", 0, 0, 0.3254], ["Se", "3a", 0, 0, 0.7478], ["I", "3a", 0, 0, 0.5575]], "relaxed_in": "r²SCAN+rVV10", "starting_structure": "a calculated one from the Alexandria database"}, "values": {"band_gap_eV": 1.58, "gap_type": "indirect", "valence_top_at": "Γ", "conduction_bottom_at": "near k = (0, 0.24, 0.33)", "least_direct_gap_eV": 1.69, "least_direct_gap_at": "Γ", "band_gap_with_spin_orbit_eV": 1.08, "least_direct_gap_with_spin_orbit_eV": 1.24}, "ground_state": {"method": "r²SCAN+rVV10", "program": "dft", "energy_above_hull_meV_per_atom": 0, "band_gap_eV": 0.94, "band_gap_with_spin_orbit_eV": 0.48, "magnetic_order": "none"}, "run_times": {"this_property": ["HSE06 single point with band energies (4 atoms, 196 k-points, bands at 5 k-points): 50 s on 16 vCPUs (AMD EPYC).", "HSE06+SOC single point with band energies (4 atoms, 196 k-points, bands at 2 k-points): 5.5 min on 16 vCPUs (Intel Xeon).", "Together these used 1.7 vCPU-hours."]}}